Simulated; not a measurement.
{"formula": "Na4Si2Te5", "space_group": "P-1", "property": "relaxed structure and formation energy", "method": {"name": "r²SCAN+rVV10", "program": "dft"}, "notes": ["A learned potential took the relaxation's first steps, and DFT finished it. No distortion of lower symmetry was looked for, except any that an order of spins or orbitals brings, so the crystal may be unstable against one.", "The values with spin–orbit coupling rest on a further run, with no atom moved. All the others leave it out.", "The hull is built from a list of measured and predicted phases of these elements, in the same method. Most of those were relaxed by a learned potential and then loosely by DFT, which in a few left the potential's cell as it was.", "A label such as Na1 counts that element's sites, in the structure's order.", "The formation energy is relative to bcc Na, diamond Si and trigonal Te.", "The gap in r²SCAN+rVV10 is typically 20 to 30% too narrow, by our tests."], "structure": {"cell": {"a": 7.856, "b": 9.462, "c": 10.52, "alpha": 68.56, "beta": 70.47, "gamma": 68.08}, "sites": [["Na", "2i", 0.024, 0.2627, 0.4878], ["Na", "2i", 0.1829, 0.046, 0.0892], ["Na", "2i", 0.2245, 0.562, 0.0766], ["Na", "2i", 0.3803, 0.3642, 0.6928], ["Si", "2i", 0.3961, 0.7659, 0.6453], ["Si", "2i", 0.414, 0.9374, 0.7522], ["Te", "2i", 0.1114, 0.1505, 0.7827], ["Te", "2i", 0.1111, 0.6734, 0.7827], ["Te", "2i", 0.3127, 0.4593, 0.3769], ["Te", "2i", 0.3114, 0.9449, 0.4087], ["Te", "2i", 0.4867, 0.2304, 0.0255]], "relaxed_in": "r²SCAN+rVV10", "before_relaxation": {"source": "a guess, made by putting other elements into another crystal's structure, and relaxing or resizing it with learned potentials", "space_group": "P-1", "cell": {"a": 7.896, "b": 9.508, "c": 10.603, "alpha": 68.74, "beta": 70.68, "gamma": 68}, "sites": [["Na", "2i", 0.0225, 0.262, 0.4905], ["Na", "2i", 0.1817, 0.0445, 0.0907], ["Na", "2i", 0.2268, 0.5631, 0.0758], ["Na", "2i", 0.3828, 0.3648, 0.6925], ["Si", "2i", 0.3974, 0.766, 0.6455], ["Si", "2i", 0.4151, 0.9371, 0.7517], ["Te", "2i", 0.1139, 0.1509, 0.7825], ["Te", "2i", 0.1145, 0.6744, 0.781], ["Te", "2i", 0.3113, 0.4581, 0.3768], ["Te", "2i", 0.3135, 0.9438, 0.4097], ["Te", "2i", 0.4833, 0.229, 0.0286]]}}, "values": {"formation_energy_eV_per_atom": -0.73, "energy_above_hull_meV_per_atom": 0, "cohesive_energy_eV_per_atom": 3.16, "band_gap_eV": 2.02, "gap_is_direct": true, "least_direct_gap_eV": 2.02, "density_g_per_cm3": 3.97, "volume_Å3_per_atom": 29.87, "magnetic_order": "none", "formation_energy_with_spin_orbit_eV_per_atom": -0.724, "band_gap_with_spin_orbit_eV": 1.98, "least_direct_gap_with_spin_orbit_eV": 2.0, "dimensions_of_bonding": 3, "is_polar": false, "nearest_neighbours_Å": {"Si–Si": 2.35, "Si–Te": 2.49, "Na–Te": 3.11}, "neighbours": {"Na1 and Na2": "6 Te at 3.11 to 3.52 Å [NaTe₆ octahedron, uneven bonds, angles 74 to 103°]", "Na3": "6 Te at 3.17 to 3.67 Å [NaTe₆ octahedron, uneven bonds, angles 78 to 103°]", "Na4": "6 Te at 3.15 to 3.53 Å [NaTe₆ octahedron, uneven bonds, angles 81 to 103°]", "Si1 and Si2": "1 Si at 2.35 Å and 3 Te at 2.49 to 2.60 Å [SiTe₃, with angles of 104 to 114°]", "Te1, Te3 and Te5": "1 Si at 2.49 Å and 5 Na at 3.11 to 3.53 Å", "Te2": "1 Si at 2.50 Å and 5 Na (4 at 3.14 to 3.20 and 1 at 3.67 Å)", "Te4": "2 Si at 2.59 and 2.60 Å (110° apart) and 4 Na (1 at 3.22, 1 at 3.29 and 2 at 3.52 Å)"}, "shortest_distances_of_other_pairs_Å": {"Na–Si": 3.69, "Na–Na": 3.95}, "lowest_mixture_of_other_formulas": [{"formula": "Na3SiTe3", "space_group": "P2_1/c", "share_of_atoms": 0.636, "formation_energy_eV_per_atom": -0.806, "structure_is_from": "the Materials Project"}, {"formula": "NaSiTe2", "space_group": "P-1", "share_of_atoms": 0.364, "formation_energy_eV_per_atom": -0.532, "structure_is_by_analogy": true}], "energy_above_that_mixture_meV_per_atom": -24}, "measured": ["Measured on Na8Si4Te10 (monoclinic): density 3.9 g/cm³ (directly measured).", "Measured on Na8Si4Te10 (monoclinic): density 3.885 g/cm³ (X-ray density).", "Measured on Na4Si2Te5 (P21/c): volume 30.54 Å³/atom (293 K, diffraction)."], "notes_on_the_results": {"notes": ["Through its 6 Te, each Na shares edges with 9 to 10 Na and 0 to 3 Si, and corners with 4 to 5 Na (Na–Te–Na 165 to 177°) and 1 to 6 Si. Through its 3 Te, each Si shares edges with 3 Na, and corners with 8 Na and 1 Si (Si–Te–Si 110°).", "Another structure of this formula, in space group P2_1/c, lies 1 meV per atom above the crystal, which counts as a tie, and has nearly the same volume.", "The relaxed crystal is itself among the listed phases, one built by analogy with a form of Na₄Ge₂Te₅.", "No moments survive from a start with parallel spins.", "The band gap is direct, at the zone-boundary point k = (0, 0.5, 0). Here k is in the reciprocal axes of the conventional cell."], "on_the_method": {"known_error": "On compounds with a large volume per atom in our tests, it missed measured formation enthalpies by 0.06 eV per atom and volumes by 1.7% on average. Its competing phases and elements may have used any of our builds. Put on one zero, their energies agreed within 0.13 meV per atom in nine of ten, but about one magnetic run in fifty ended in another state."}}, "run_times": {"relaxation_and_ground_state": ["The learned potential PET-MAD, first guess at the structure, which DFT may not use (22 atoms): 15 s on 4 vCPUs (AMD EPYC).", "r²SCAN+rVV10 single point, 2 runs (22 atoms): 12 s (18 k-points, spin-polarised) and 52 s (60 k-points) on 16 vCPUs (Intel Xeon).", "r²SCAN+rVV10 single point (22 atoms, 12 k-points): 22 s on 4 vCPUs (Intel Xeon).", "r²SCAN+rVV10 relaxation (22 atoms, 18 k-points, 7 steps): 23 s on 16 vCPUs (Intel Xeon).", "r²SCAN+rVV10 single point with band energies, 3 runs (22 atoms, 18 k-points): from 31 s (bands at 30 k-points) to 50 s (bands at 94 k-points) on 16 vCPUs (Intel Xeon), summing to 2.0 min.", "r²SCAN+rVV10+SOC single point with band energies (22 atoms, 12 k-points, bands at 14 k-points): 31 s on 16 vCPUs (Intel Xeon).", "Together these used 66 vCPU-minutes."]}}